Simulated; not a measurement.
{"formula": "Y5ScAl4", "space_group": "P4/mmm", "property": "plasma frequency and Fermi velocity", "method": {"name": "r²SCAN", "program": "The DFT code and BoltzTraP2 26.3.1", "known_error": "In our tests on 28 metals, its plasma frequencies missed the measured ones by 13% in the median and were mostly too high, most of all in the magnets Fe and FeSn, at 1.7 and 2.6 times the measured."}, "notes": ["BoltzTraP2 interpolated the bands from 240 irreducible k-points. The sums over the Fermi surface are at 300 K, without spin–orbit coupling. The plasma frequency is Drude's, unscreened. All electrons are taken to have one mean free path λ, which isn't calculated. Correlations that make electrons heavier are left out.", "These are the figures of the magnetic order that is given, and can change much with that order.", "The remaining notes are on the crystal's structure and ground state.", "r²SCAN can give a metal moments that are too large, or that the real one lacks, and can choose the wrong order."], "caution": "The crystal's structure or ground state is in some doubt; see the notes after the results.", "structure": {"cell": {"a": 3.611, "c": 18.934}, "sites": [["Y", "1a", 0, 0, 0], ["Y", "2g", 0, 0, 0.1897], ["Y", "2g", 0, 0, 0.3798], ["Sc", "1d", 0.5, 0.5, 0.5], ["Al", "2h", 0.5, 0.5, 0.0949], ["Al", "2h", 0.5, 0.5, 0.2858]], "relaxed_in": "r²SCAN", "starting_structure": "a calculated one from the Alexandria database"}, "values": {"plasma_frequency_eV": 2.65, "rms_fermi_velocity_1e5_m_per_s": 4.19, "resistivity_times_mean_free_path_1e-16_ohm_m2": 31.7, "lowest_plasma_frequency_eV": 1.75, "highest_plasma_frequency_eV": 3.0, "resistivity_times_mean_free_path_along_best_axis_1e-16_ohm_m2": 25.0, "resistivity_times_mean_free_path_along_worst_axis_1e-16_ohm_m2": 68.1, "spin_polarisation_of_current_percent": 29}, "ground_state": {"method": "r²SCAN", "program": "dft", "energy_above_hull_meV_per_atom": 58, "magnetic_order": "ferromagnetic", "kind_of_order_is_decided_in_this_method": false}, "notes_on_the_results": {"notes": ["The plasma frequency is 3.00 eV in the ab plane and 1.75 along c, with a root mean square of 2.65.", "The resistivity times λ is 25.0 × 10⁻¹⁶ Ω m² in the ab plane and 68.1 along c, with a harmonic mean of 31.7.", "The mean plasma frequency is 2.13 eV for the majority spin and 1.57 eV for the minority spin, which add in squares. In these sums the two spins have 0.25 and 0.13 states per eV and atom, with root-mean-square velocities of 4.17 and 4.22 × 10⁵ m/s. With one relaxation time, the current's spin polarisation is 29%, in favour of the majority spin.", "The remaining notes are on the crystal's structure and ground state.", "The magnetic order is undecided, since the lowest states are too close to rank with confidence."]}, "run_times": {"this_property": ["r²SCAN single point with band energies, 5 runs (10 atoms, 392 k-points, spin-polarised): from 17 s (bands at 45 k-points) to 44 s (bands at 320 k-points) on 16 vCPUs (AMD EPYC), summing to 2.5 min.", "BoltzTraP2, band interpolation and Boltzmann transport, 3 runs (10 atoms, 15 bands): from 4 s (45 irreducible k-points) to 7 s (240 irreducible k-points) on 4 vCPUs (AMD EPYC), summing to 15 s.", "Together these used 42 vCPU-minutes."]}}